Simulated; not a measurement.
{"formula": "Zr2Zn3Sn", "space_group": "Fmmm", "property": "relaxed structure and formation energy", "method": {"name": "r²SCAN", "program": "dft", "known_error": "On alloys and other crystals with few anions or none in our tests, it missed measured formation enthalpies by 0.05 eV per atom and volumes by 1.5% on average. Its competing phases and elements may have used any of our builds. Put on one zero, their energies agreed within 0.13 meV per atom in nine of ten, but about one magnetic run in fifty ended in another state."}, "notes": ["A learned potential took the relaxation's first steps, and DFT finished it. No distortion of lower symmetry was looked for, except any that an order of spins or orbitals brings, so the crystal may be unstable against one.", "The values with spin–orbit coupling rest on a further run, with no atom moved. All the others leave it out.", "The hull is built from a list of measured and predicted phases of these elements, in the same method. Most of those were relaxed by a learned potential and then loosely by DFT, which in a few left the potential's cell as it was.", "In our tests the cohesive energies of 22 transition metals missed by 0.4 eV per atom on average, and a compound carries its elements' errors in proportion.", "The states at the Fermi level are averaged over about 0.1 eV.", "A label such as Zr1 counts that element's sites, in the structure's order.", "The formation energy is relative to ω-Zr (lower in r²SCAN than its usual form), hcp Zn and grey Sn.", "Our list of phases has no other structure of this formula, so none was compared.", "r²SCAN puts grey tin, the reference for Sn, about 0.1 eV per atom too far below white tin, the metal (against the real difference in Mehl et al., arXiv:2010.07168). So a metal's formation energy can be about 0.1 eV too high for each Sn atom, as our fit to measured intermetallics also finds, with a wide scatter. That changes its energy above the hull only where elemental Sn is a competing phase."], "structure": {"cell": {"a": 6.522, "b": 8.803, "c": 15.257}, "sites": [["Zr", "8f", 0.25, 0.25, 0.25], ["Zr", "8g", 0.2481, 0, 0], ["Zn", "8i", 0, 0, 0.1605], ["Zn", "16m", 0, 0.241, 0.0801], ["Sn", "8i", 0, 0, 0.3338]], "relaxed_in": "r²SCAN", "before_relaxation": {"source": "a calculated one from the Alexandria database", "space_group": "Fmmm", "cell": {"a": 6.536, "b": 8.889, "c": 15.407}, "sites": [["Zr", "8f", 0.25, 0.25, 0.25], ["Zr", "8g", 0.2485, 0, 0], ["Zn", "8i", 0, 0, 0.1606], ["Zn", "16m", 0, 0.241, 0.0802], ["Sn", "8i", 0, 0, 0.3336]]}}, "values": {"formation_energy_eV_per_atom": -0.395, "energy_above_hull_meV_per_atom": 27, "cohesive_energy_eV_per_atom": 3.57, "band_gap_eV": 0.0, "states_at_fermi_level_per_eV_per_atom": 0.35, "unenhanced_sommerfeld_coefficient_mJ_per_K2_per_mol_of_atoms": 0.82, "density_g_per_cm3": 7.54, "volume_Å3_per_atom": 18.25, "magnetic_order": "none", "formation_energy_with_spin_orbit_eV_per_atom": -0.396, "band_gap_with_spin_orbit_eV": 0.0, "states_at_fermi_level_with_spin_orbit_per_eV_per_atom": 0.35, "dimensions_of_bonding": 3, "is_polar": false, "nearest_neighbours_Å": {"Zn–Zn": 2.44, "Zn–Sn": 2.63, "Zr–Zn": 2.93, "Zr–Sn": 3.02}, "neighbours": {"Zr1": "4 Sn at 3.02 Å, 8 Zn at 3.06 Å and 2 Zr at 3.26 Å", "Zr2": "10 Zn (4 at 2.93, 2 at 2.94 and 4 at 3.06 Å), 2 Sn at 3.02 Å and 2 Zr at 3.24 and 3.29 Å", "Zn1": "2 Zn at 2.45 Å, 3 Sn (1 at 2.64 and 2 at 3.26 Å) and 6 Zr (2 at 2.94 and 4 at 3.06 Å)", "Zn2": "2 Zn at 2.44 and 2.45 Å, 1 Sn at 2.63 Å and 6 Zr (2 at 2.93 and 4 at 3.06 Å)", "Sn": "5 Zn (2 at 2.63, 1 at 2.64 and 2 at 3.26 Å) and 6 Zr at 3.02 Å"}, "lowest_mixture_of_other_formulas": [{"formula": "Zr5Zn39", "space_group": "C2/m", "share_of_atoms": 0.498, "formation_energy_eV_per_atom": -0.203, "structure_is_from": "the Materials Project"}, {"formula": "Zr5ZnSn3", "space_group": "P6_3/mcm", "share_of_atoms": 0.495, "formation_energy_eV_per_atom": -0.644, "structure_is_from": "the Materials Project"}, {"formula": "ZrZn2Sn", "space_group": "P4/mmm", "share_of_atoms": 0.006, "formation_energy_eV_per_atom": -0.349, "structure_is_from": "Alexandria"}], "energy_above_that_mixture_meV_per_atom": 27}, "notes_on_the_results": {"notes": ["No lower state came from starting with parallel spins."]}, "run_times": {"relaxation_and_ground_state": ["The learned potential PET-MAD, first guess at the structure, which DFT may not use (12 atoms): 9 s on 4 vCPUs (AMD EPYC).", "r²SCAN single point, 5 runs (12 atoms): from 11 s (189 k-points, light settings) to 31 s (384 k-points) on 4 vCPUs (AMD EPYC), summing to 1.7 min.", "r²SCAN relaxation (12 atoms, 189 k-points, 5 steps): 12 s on 16 vCPUs (AMD EPYC).", "r²SCAN single point with band energies (12 atoms, 245 k-points, bands at 183 k-points): 14 s on 16 vCPUs (AMD EPYC).", "r²SCAN single point with density of states (12 atoms, 96 k-points, 768-point k-mesh for the density of states): 13 s on 16 vCPUs (AMD EPYC).", "r²SCAN+SOC single point with density of states (12 atoms, 96 k-points, 768-point k-mesh for the density of states): 36 s on 16 vCPUs (AMD EPYC).", "Together these used 27 vCPU-minutes."]}}